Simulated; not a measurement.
{"formula": "AgPtF6", "space_group": "C2/m", "property": "magnetic ground state among collinear orders", "method": {"name": "r²SCAN", "program": "dft", "known_error": "On insulators without a U in our tests, it told rightly whether a magnet has a net moment or is an antiferromagnet in 124 of 135, missed measured ordered moments by 0.4 μB on average, and gave an order to 9 of 22 that really have none. Its competing phases and elements may have used any of our builds. Put on one zero, their energies agreed within 0.13 meV per atom in nine of ten, but about one magnetic run in fifty ended in another state."}, "notes": ["The moments are spins alone, and a site's is that within a sphere whose radius is about 0.4 of its atom's shortest bond.", "A label such as F2 counts that element's sites, in the structure's order.", "The values with spin–orbit coupling rest on a further run, with no atom moved and the spins started along c. All the others leave it out."], "caution": "Some of these results are doubtful; see the notes after them.", "values": {"magnetic_order": "antiferromagnetic", "kind_of_order_is_decided_in_this_method": true, "net_moment_μB_per_formula_unit": 0.0, "site_moments_μB": {"Ag": [0.46, -0.46], "Pt": [0.12, -0.12], "F2": [0.07, -0.07]}, "with_spin_orbit": {"sizes_of_spin_moments_μB": {"Ag": 0.45}}, "without_it_on_the_same_k_points": {"sizes_of_spin_moments_μB": {"Ag": 0.46}}, "list_of_orders": [{"order": "the ground state's order (spins opposed in none of the Ag–Ag pairs at 5.11 Å and all at 5.33 Å)", "energy_meV_per_magnetic_atom": -5.3}, {"order": "parallel spins", "energy_meV_per_magnetic_atom": 0}, {"order": "spins opposed in all of the Ag–Ag pairs at 5.11 Å and half at 5.33 Å", "energy_meV_per_magnetic_atom": 0.7}, {"order": "spins opposed in all of the Ag–Ag pairs at 5.11 Å and all at 5.33 Å", "energy_meV_per_magnetic_atom": 14.6}]}, "structure": {"cell": {"a": 10.354, "b": 5.65, "c": 5.107, "beta": 127.9}, "sites": [["Ag", "2a", 0, 0, 0], ["Pt", "2d", 0, 0.5, 0.5], ["F", "4i", 0.3031, 0, 0.4629], ["F", "8j", 0.0895, 0.2562, 0.8353]], "relaxed_in": "r²SCAN", "starting_structure": "a calculated one from the Alexandria database"}, "ground_state": {"method": "r²SCAN", "program": "dft", "energy_above_hull_meV_per_atom": 25}, "notes_on_the_results": {"notes": ["By their coarse meshes of k-points, the list's energies can be several meV off.", "The crystal's relaxation moved far from the starting structure.", "The crystal lies 25 meV per atom above another structure of this formula, one built by analogy with a form of CuPtF₆, in space group P-1.", "Spins are parallel out to 5.11 Å, and opposed in all of the Ag–Ag pairs at 5.33 Å and in none at 5.65 Å. The spins form alternating (100) layers, 4.1 Å apart.", "This is the lowest state found from 11 collinear starts. The list's distances and energies, per Ag, are from rougher runs with fewer k-points, on the structure relaxed from parallel spins. With the two compared states relaxed and with the full k-points, this state lies 5.3 meV per Ag below parallel spins. The list leaves out further states, from +15.8 up.", "Without a U, the gap in r²SCAN of a compound with moments on an open d shell can be several times too narrow."]}}